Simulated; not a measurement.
{"film": "amorphous Ga–Zn oxide (Ga:Zn = 1:1)", "defect": "one added H", "method": "Plane-wave PAW DFT in VASP 6.6.1, with the potentials In_d, Ga_d_GW, Zn, O and H, at 450 eV, in a periodic amorphous cell of about 72 metal atoms, made self-consistent at the one k-point (¼, ¼, ¼). Each run begins with a rough one in PBEsol, which in a charged cell gives a BRMIX warning, as it starts from neutral atoms. Every run is a single point at a structure that r²SCAN relaxed in our DFT code, in a cell that a learned potential had quenched. A defect's structure is a minimum from a search about one site. It needn't be the lowest there, nor its charge the stable one. The cell has one defect for about 100 O, and a uniform background cancels any charge. Its O are matched to the perfect film's by the least movement, which also names any vacant site, and a distance from the defect is from the nearest of that site and its H. r²SCAN and LAK are meta-GGAs, and HSE06 is a screened hybrid. A shift is a core electron's binding energy, as XPS sees it, less its element's mean in the perfect cell. An initial-state shift has no hole, and is that of the depth of r²SCAN's 1s level, for the metals too. A shift with the hole comes from the cost in total energy of taking an electron from one atom's O 1s, In 3d, Ga 2p or Zn 2p shell and out of the cell, while the valence electrons relax, without spin, and the atoms and the other core electrons are held. That cost less the 1s level's depth is set against its mean over eight O, or two atoms of that metal, drawn at random from the perfect cell, and the difference is added to the initial-state shift. A defect's cell is aligned with the perfect one on the levels of the half of the atoms that lie furthest from the defect. The atoms described are any hydroxyl's O, the nearest metal to any H on metal and, where electrons are trapped, the nearby metal or pair of metals whose spheres gain most s electrons in r²SCAN. Beside an H, those must also match the metals that hold the electrons in our DFT code. If that leaves no O or no metal, the most changed one is added, which is that within 4 Å whose 1s level the defect moves most, up or down. In, Ga and Zn count as bonded to O within 2.65, 2.35 and 2.5 Å, and to H within 2.45, 2.2 and 2.25, and H to O within 1.3.", "film's_making": "The film is modelled by 8 cubic, periodic and stoichiometric cells of 162 atoms, with no surface and no hydrogen of their own. A learned potential cooled each from a melt, at 10 K/ps from 1,900 to 700 K, at no pressure. r²SCAN relaxed the cells to zero pressure, though a cube keeps a shear stress of about 1 GPa, and aged them: it put a vacancy (neutral, and +2) or a proton at each O, or a hydride beside each metal atom, relaxed, undid that and relaxed again, and kept any form that was over 0.04 eV lower with no O–O or metal–metal bond. A wider search can still find lower ones. A sputtered or ALD film isn't made so, and its structure may differ.", "known_errors": "An initial-state shift can have the wrong sign beside a defect: in our first 450 or so defects, r²SCAN's hole added 0.4 to 1.0 eV at a hydroxyl, and took 0.3 to 1.0 eV from a metal with trapped electrons, 0.2 ± 0.1 from a hydride's metal and 0.1 ± 0.2 from an O beside a vacancy. Beside a charged defect that was alone, with no free carriers, the shifts would be roughly 0.2 eV higher for each positive charge and lower for each negative one, which can be 100% of them, and that isn't added. The few drawn atoms leave the zero of the shifts with a hole unsure by about 0.04 eV, or 8% of a shift of 0.5 eV. In five defects' cells, a cutoff of 600 eV or four k-points moved r²SCAN's shifts by at most 0.01 eV, or 2% of their mean size. Between gases, such shifts were within about 5% of those of PySCF with all electrons, though each metal had only two or three gases. No larger cell was tried, and no second code has repeated a film.", "lab_check": "Against hydroxyls' measured O 1s shifts in eight crystalline hydroxides and oxyhydroxides, r²SCAN's were 14% (0.16 eV) off on average, mostly too small, which passes our bar of 25%. LAK's and HSE06's were 12% off. In amorphous InGaZnO₄, ZnGa₂O₄ and ZnAl₂O₄, seven separations of O 1s from a metal's line, less the same in that metal's own oxide, were 92% (0.23 eV) off in r²SCAN, which misses that bar, though the sources themselves scatter by 0.1 to 0.3 eV. The shifts of metal–metal bonds in GaSe and InSe had the right sign and were 33% too small, but are too few for a test. No shift at a vacancy or a hydride was checked.", "series": "XPS shifts: added H atoms in amorphous Ga–Zn oxide (Ga:Zn = 1:1)", "cell": {"name": "cell 8, site 152", "atoms_with_no_defect": "Ga36 Zn36 O90", "side_Å": 12.65, "film's_density_g/cm³": 5.17}, "charge": "−1", "hydrogen_is": "a hydroxyl", "atoms_within_4_Å_of_the_defect_or_described_below,_by_their_numbers_in_this_cell,_xyz_in_Å": "H 162: 0.00 0.00 0.00; O 148: 0.36 -0.72 -0.64; O 99: -0.87 1.06 0.79; Zn 66: -0.88 -2.28 -0.25; Ga 15: 2.20 -1.15 -0.33; Zn 52: 0.36 0.31 -2.50; Ga 12: -2.06 1.56 -0.48; O 126: -1.30 1.37 -2.19; Ga 7: -0.79 1.13 2.61; O 135: 0.68 0.01 2.89; O 136: 2.97 0.39 0.26; Zn 57: 0.65 -1.86 2.34; O 152: -2.08 -1.79 -1.65; Ga 4: 2.47 1.95 -0.70; O 77: -1.13 -2.53 1.74; O 79: 2.05 -2.35 1.03; Zn 58: 0.35 2.97 -1.59; O 146: 2.18 0.84 -2.77; O 115: -3.59 0.53 -0.28; O 141: 2.91 -1.62 -1.96", "about_this_form": ["Its H is bonded as at charge +1, and metals nearby trap the two further electrons. Except in Ga-rich films with no In, such forms nearly always lie over their site's form at +1 in HSE06, even with the Fermi level at the conduction edge.", "The film doesn't go back once this defect is undone, so its changes include a lasting rearrangement."], "atoms": [{"line": "O 1s of atom 148", "is": "a hydroxyl's O", "neighbours_(and_how_many_O_each_metal_has)": "Ga at 1.91 Å (4 O), Zn at 2.03 Å (4 O), Zn at 2.12 Å (4 O); H at 1.027 Å", "from_the_defect_Å": 1.03, "in_the_perfect_film": "Ga at 1.80 Å (4 O), Zn at 1.90 Å (4 O), Zn at 1.91 Å (4 O)", "moved_from_there_Å": 0.38, "initial-state_shift_in_r²SCAN_eV": 1.14, "of_which_the_change_from_the_perfect_film_eV": 1.69, "shift_with_the_hole_eV": {"r²SCAN": 1.6, "LAK": 1.69, "HSE06": 1.62}}, {"line": "Zn 2p of atom 58", "is": "a metal with a share of the trapped electrons", "neighbours": "O at 1.92, 2.04 and 2.37 Å; nearest metal Ga at 2.51 Å", "from_the_defect_Å": 3.38, "in_the_perfect_film": "O at 1.89, 1.95, 1.99 and 2.06 Å; nearest metal Ga at 2.82 Å", "moved_from_there_Å": 0.55, "s_electrons_gained_in_r²SCAN": 0.12, "initial-state_shift_in_r²SCAN_eV": 0.77, "of_which_the_change_from_the_perfect_film_eV": 0.72, "shift_with_the_hole_eV": {"r²SCAN": -0.01, "LAK": -0.03, "HSE06": -0.09}}, {"line": "Ga 2p of atom 4", "is": "a metal with a share of the trapped electrons", "neighbours": "O at 1.89, 1.89 and 1.90 Å; nearest metal Zn at 2.51 Å", "from_the_defect_Å": 3.22, "in_the_perfect_film": "O at 1.81, 1.81, 1.84 and 1.87 Å; nearest metal Zn at 2.81 Å", "moved_from_there_Å": 0.31, "s_electrons_gained_in_r²SCAN": 0.06, "initial-state_shift_in_r²SCAN_eV": -0.37, "of_which_the_change_from_the_perfect_film_eV": -0.25, "shift_with_the_hole_eV": {"r²SCAN": -0.96, "LAK": -0.98, "HSE06": -1.05}}], "other_atoms_within_4_Å": {"columns": "the atom (and its neighbours), its distance from the defect in Å, its initial-state shift in r²SCAN, and the change in that from the perfect film, in eV", "rows": ["O 99 (Ga2) 1.59 -0.20 0.63", "Zn 66 (4 O) 2.46 0.63 0.53", "Ga 15 (4 O) 2.50 0.02 0.34", "Zn 52 (4 O) 2.54 0.36 0.56", "Ga 12 (4 O) 2.63 -0.02 0.26", "O 126 (GaZn3) 2.89 0.13 -0.02", "Ga 7 (4 O) 2.95 -0.18 0.33", "O 135 (Ga2Zn) 2.97 0.07 0.14", "O 136 (Ga2Zn) 3.01 -0.09 -0.16", "Zn 57 (4 O) 3.06 -0.10 0.13", "O 152 (Ga2Zn) 3.20 0.06 0.17", "O 77 (GaZn3) 3.28 0.47 0.08", "O 79 (GaZn2) 3.28 -0.29 0.18", "O 146 (GaZn2, was GaZn3) 3.63 -0.54 -0.78", "O 115 (Ga3) 3.64 0.20 0.05", "O 141 (Ga3) 3.87 0.11 -0.30"]}, "initial-state_shifts_in_r²SCAN_of_the_cell's_89_O_other_than_a_hydroxyl's": {"mean_change_from_the_perfect_film_of_the_10_within_4_Å_eV": 0.0, "greatest_eV": {"here": 0.93, "at_the_same_sites_in_the_perfect_film": 1.09}, "number_over_+0.8_eV": {"here": 1, "at_the_same_sites_in_the_perfect_film": 2}}, "rough_addition_to_the_shifts_beside_the_defect_if_it_were_alone,_with_no_background_or_free_carriers,_as_a_point_charge_in_the_film's_calculated_static_permittivity_eV": -0.25, "mean_seconds_for_one_hole_on_16_vCPUs,_with_the_last_two_starting_from_r²SCAN's_orbitals": {"the start in PBEsol": 227, "r²SCAN": 259, "LAK": 243, "HSE06": 2521}, "run_times": ["r²SCAN ground state, with core levels and field gradients, in VASP, 2 runs (162 to 163 atoms): 551 to 634 s each on 16 vCPUs (AMD EPYC).", "single points with a core hole in r²SCAN, then LAK, then HSE06, in VASP, 3 runs (163 atoms): 2,416 to 3,966 s each on 16 vCPUs (Intel Xeon).", "LAK ground state, with core levels and field gradients, in VASP (163 atoms): 508 s on 16 vCPUs (AMD EPYC).", "HSE06 ground state, with core levels and field gradients, in VASP (163 atoms): 2,911 s on 16 vCPUs (Intel Xeon)."]}